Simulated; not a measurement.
{"formula": "AgCuCdSiTe4", "space_group": "I-4", "property": "point defect", "of": {"defect": "Pm on Cd's site"}, "method": {"name": "r²SCAN+rVV10 supercell at one k-point, searched from several starting structures in PBEsol, corrected for its size, and set against HSE06's band edges, with the 4f electrons of Pm held in the core, as many as Pm³⁺ has", "program": "VASP 6.6.1, with our DFT code for the band edges and the permittivity, and pydefect 0.10.1 for the correction", "known_error": "This sort of defect wasn't checked systematically, but donors' levels deeper than 0.1 eV were 0.4 eV from measured ones on average, and anion vacancies' 0.6 eV; any level at which the 4f shell of Pm gains or loses an electron is missing, and so is any charge that needs one; formation energies were 0.5 eV off for Schottky and Frenkel pairs, nearly all in halides, and a like calculation of neutral oxygen vacancies was 0.8 eV off."}, "notes": ["Charges from +1 to −1 were calculated, in a supercell of 48 atoms whose images lie 11.5 Å apart. There, at one mean-value k-point, away from Γ, VASP relaxed nine defect structures with PBEsol, and then, with r²SCAN+rVV10, the best at each charge that the defect held. A relaxation stops, often at its first step in the second functional, once it is predicted to gain under 4 meV more in the first or 8 meV in the second, and that gain is counted. One that runs out of steps may have up to 50 meV left. The size correction (after Kumagai and Oba) uses a static permittivity of 11.9 to 12.7 by axis.", "The 4f electrons of Pm are held in the core, so any band edge, level or trapping that they would bring is left out.", "Only the nearest neighbours are listed, so longer bonds may be left out.", "The remaining notes are on the crystal's structure and ground state.", "r²SCAN+rVV10 puts Cu's and Ag's filled d levels too high, so such a compound's gap is typically 0.6 to 1.1 eV too narrow, and can close.", "With spin–orbit coupling a gap in r²SCAN+rVV10 is usually too narrow, so it needn't be nearer the real one than the gap without."], "caution": "Some of these results are doubtful; see the notes after them.", "values": {"host_band_gap_eV": 1.16, "stable_charges": [1, 0], "transition_levels": [{"charges": "+1/0", "above_valence_band_eV": 1.11, "below_conduction_band_eV": 0.05}], "formation_energy_with_fermi_level_at_valence_band_top_eV": {"+1": 1.34, "0": 2.46}, "formation_energy_with_fermi_level_in_mid_gap_eV": 1.93, "growth_for_these_energies": {"favours_the_defect": "most", "chemical_potentials_from_elements_at_0_K_eV": {"Pm": -4.6, "Cd": -1.02}, "in_equilibrium_with": ["the phases into which the crystal would decompose, in its place", "solid CdTe from the Materials Project", "solid Si₂Te₃ from our own calculations", "solid Ag₈SiTe₆ from Alexandria", "solid Cu₃SiTe₄ from Alexandria", "solid PmTe₃ (structure by analogy)"]}, "unpaired_electrons_outside_4f_shells": {"+1": 0, "0": 1}}, "structure": {"cell": {"a": 6.231, "c": 12.021}, "sites": [["Ag", "2a", 0, 0, 0], ["Cu", "2b", 0, 0, 0.5], ["Cd", "2c", 0, 0.5, 0.25], ["Si", "2d", 0, 0.5, 0.75], ["Te", "8g", 0.2151, 0.2581, 0.6214]], "relaxed_in": "r²SCAN+rVV10", "starting_structure": "a calculated one from the Open Quantum Materials Database"}, "ground_state": {"method": "r²SCAN+rVV10", "program": "our DFT code", "energy_above_hull_meV_per_atom": 12, "magnetic_order": "none"}, "notes_on_the_results": {"notes": ["Aligned by the mean electrostatic potential, HSE06's valence-band top lies 0.37 eV below r²SCAN+rVV10's, and its conduction-band bottom 0.15 eV above r²SCAN+rVV10's, whose gap is 0.64 eV with the supercell's settings. These values leave out spin–orbit coupling, which narrows the ground state's gap by 0.18 eV. Unless it is said below, a deep level stays put while those edges move, so its depth changes by that edge's shift.", "No negative state was found to be stable in the gap (though the crossing (0/−1) lies only 0.31 eV inside the conduction band).", "At a charge of +1, it has 4 Te at 3.03 Å, where Cd had 4 Te at 2.85 Å. At a charge of 0, with one unpaired electron and 56% of the atoms' spin on one Pm, it has 4 Te at 3.01 Å, where Cd had 4 Te at 2.85 Å.", "At a charge of −1 it or the atoms near it can rearrange, but the best such structure that was found misses being stable by 0.31 eV where it comes nearest: it has 5 Te at 3.02 to 3.60 Å, 2 Cu at 3.51 to 3.62 Å and 1 Ag at 3.57 Å, where Cd had 4 Te at 2.85 Å, and lies 1.3 Å off the site, and 4 Te atoms have moved 0.7 Å off their sites.", "These energies put the crystal 12 meV per atom above its competing phases of other formulas, which is within the functional's error, so it is taken as level with them, which narrows the chemical potentials' range or fixes them.", "These numbers aren't settled, and are only for information. With the Fermi level at the valence-band top, the formation energy came out at 3.93 eV at a charge of −1."]}, "run_times": {"this_property": ["Our DFT code, r²SCAN single point, 2 runs (8 atoms): 13 s (36 k-points) and 16 s (200 k-points) on 4 vCPUs.", "Our DFT code, r²SCAN single point with band energies, 3 runs (8 atoms): from 21 s (5×5×5 k-mesh, bands at 3 k-points) to 62 s (5×5×5 k-mesh, bands at 87 k-points) on 4 vCPUs (Intel Xeon), summing to 1.8 min.", "Our DFT code, HSE06 single point with band energies (8 atoms, 75 k-points, bands at 1 k-point): 65 s on 16 vCPUs (AMD EPYC).", "Our DFT code, HSE06 single point (8 atoms, 75 k-points): 52 s on 16 vCPUs (AMD EPYC).", "Our DFT code, r²SCAN DFPT Γ-point phonons, permittivity and Born charges with their ground state (8 atoms, 200 k-points, further k-points of its own for the field's response): 1.9 min on 16 vCPUs (AMD EPYC).", "pydefect, finite-size charge corrections, 9 runs: 2 to 3 s each on 4 vCPUs (AMD EPYC), summing to 24 s.", "Its runs, timed or not, include those on the perfect crystal, and any on an element, but not those behind its hull of competing phases."]}}